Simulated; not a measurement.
{"formula": "DyZn5Al3", "space_group": "I4/mmm", "property": "Bader charges", "method": {"name": "r²SCAN, with Bader's analysis of the density", "program": "our DFT code", "known_error": "In our tests on ten compounds of lanthanides with 4f in the core, our DFT code's charge on the lanthanide was 0.03 to 0.08 e higher than VASP's, and no other element's differed by more."}, "notes": ["Sites are numbered by element in the order of the structure's list, and are given only where an element's atoms differ by 0.05 e or more.", "A Bader charge is not an oxidation state: in a salt it's usually smaller, and in an alloy it also counts how the atoms share the space.", "Our own script averages the atoms' charges, and gives any maximum of the density on a bond between two like atoms of a non-metal or metalloid to those atoms.", "Electrons between the atoms, as in an electride, count as an atom's unless the density has a maximum there.", "The remaining notes are on the crystal's structure and ground state.", "Dy is calculated as trivalent, with its 4f electrons held in the core, so their moment and levels are left out. Its PAW file is pslibrary's, regenerated with an added f projector that was set by agreement with VASP."], "values": {"mean_charges_e": {"Dy": 1.38, "Zn": -0.51, "Al": 0.39}, "charges_of_unlike_sites_e": {"Dy1": 1.5, "Dy2": 1.26, "Zn1": -0.66, "Zn2": -0.13, "Zn3": -0.82}, "mean_basin_volumes_Å3": {"Dy": 16.9, "Zn": 17.5, "Al": 14.4}}, "structure": {"cell": {"a": 8.483, "c": 16.402}, "sites": [["Dy", "4c", 0, 0.5, 0], ["Dy", "4e", 0, 0, 0.2198], ["Zn", "8h", 0.3474, 0.3474, 0], ["Zn", "16m", 0.1631, 0.1631, 0.0791], ["Zn", "16n", 0, 0.3491, 0.1733], ["Al", "8f", 0.25, 0.25, 0.25], ["Al", "16n", 0, 0.2327, 0.3618]], "relaxed_in": "r²SCAN", "starting_structure": "a calculated one from the Open Quantum Materials Database"}, "ground_state": {"method": "r²SCAN", "program": "our DFT code", "energy_above_hull_meV_per_atom": 14, "magnetic_order_without_4f_moments": "none"}, "run_times": {"this_property": ["Our DFT code, r²SCAN single point with Bader charges (36 atoms, 147 k-points): 40 s on 16 vCPUs (AMD EPYC)."]}}